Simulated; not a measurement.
{"formula": "Ti9SnO20", "space_group": "C2/m", "property": "elastic stiffness", "method": {"name": "r²SCAN, from the stresses under strains of about 1% with the atoms relaxed, at 0 K", "program": "dft", "known_error": "In our tests of r²SCAN on semiconductors and insulators without moments, the bulk modulus was typically 6% from the measured one (167 crystals), and the shear modulus 4%, mostly too high (57)."}, "notes": ["The constants are the independent ones, in Voigt's notation, with x along a and y in the plane of a and b.", "The first three moduli are a polycrystal's, as Hill's means of Reuss's and Voigt's bounds, and they give the sound speeds and the Debye temperature. The hydrostatic bulk modulus is a single crystal's, in the limit of zero pressure. The minimum conductivity is Cahill's estimate of what vibrations alone would carry in the same solid fully disordered, at high temperature, and isn't the crystal's.", "An elastically stable crystal can still have unstable vibrations.", "The values leave out spin–orbit coupling.", "The remaining notes are on the crystal's structure and ground state.", "The gap in r²SCAN is typically 20 to 30% too narrow, by our tests."], "structure": {"cell": {"a": 13.591, "b": 6.521, "c": 7.188, "beta": 94.26}, "sites": [["Ti", "2a", 0, 0, 0], ["Ti", "4i", 0.2007, 0, 0.189], ["Ti", "4i", 0.2067, 0, 0.6928], ["Ti", "4i", 0.4005, 0, 0.4037], ["Ti", "4i", 0.3999, 0, 0.906], ["Sn", "2c", 0, 0, 0.5], ["O", "4g", 0, 0.3058, 0], ["O", "4i", 0.0625, 0, 0.2503], ["O", "4i", 0.139, 0, 0.9441], ["O", "4i", 0.2603, 0, 0.4545], ["O", "4i", 0.3383, 0, 0.1401], ["O", "4i", 0.4611, 0, 0.6543], ["O", "8j", 0.1054, 0.201, 0.6063], ["O", "8j", 0.1989, 0.3051, 0.1995]], "relaxed_in": "r²SCAN", "starting_structure": "a calculated one from the Materials Project"}, "values": {"bulk_modulus_GPa": 202, "shear_modulus_GPa": 102, "young_modulus_GPa": 262, "poisson_ratio": 0.28, "elastically_stable": true, "elastic_constants_GPa": {"C11": 427, "C12": 144, "C13": 131, "C22": 383, "C23": 90.3, "C33": 336, "C44": 62.7, "C55": 127, "C66": 107, "C15": 44.1, "C25": 33.7, "C35": 28.6, "C46": 32.9}, "density_g_per_cm3": 4.54, "hydrostatic_bulk_modulus_GPa": 195, "bulk_modulus_bounds_GPa": [195, 209], "shear_modulus_bounds_GPa": [92.5, 111], "universal_anisotropy_index": 1.1, "bulk_over_shear_modulus": 1.98, "young_moduli_along_x_y_z_GPa": [337, 325, 288], "linear_compressibilities_along_x_y_z_per_TPa": [1.23, 1.76, 2.14], "longitudinal_sound_speed_km_per_s": 8.62, "transverse_sound_speed_km_per_s": 4.74, "mean_sound_speed_km_per_s": 5.28, "debye_temperature_K": 716, "minimum_lattice_thermal_conductivity_W_per_m_K": 2.1}, "ground_state": {"method": "r²SCAN", "program": "dft", "energy_above_hull_meV_per_atom": 23, "magnetic_order": "none"}, "run_times": {"this_property": ["r²SCAN relaxation in a fixed cell for the elastic constants, 4 runs (30 atoms, 60 k-points): from 3 s (2 steps) to 4 s (7 steps) on one H100 GPU, summing to 16 s.", "r²SCAN relaxation in a fixed cell for the elastic constants (30 atoms, 60 k-points, 8 steps): 46 s on 16 vCPUs (Intel Xeon).", "r²SCAN relaxation in a fixed cell for the elastic constants, 4 runs (30 atoms, 60 k-points): from 72 s (6 steps) to 1.9 min (10 steps) on 4 vCPUs, summing to 6.2 min.", "Together these used 37 vCPU-minutes and 16 s of an H100."]}}